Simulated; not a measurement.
{"formula": "K3Mo2Cl9", "space_group": "P6_3/m", "property": "band gap and magnetic moments under pressure", "method": {"name": "r²SCAN+U+rVV10 (U = 2.7 eV on Mo), from cells of slightly less and more volume with the shape and atoms relaxed, at 0 K", "program": "dft", "known_error": "In our tests of r²SCAN on nine mostly stiff crystals without moments, the gap's dE/d ln V was on average 1.0 eV from the measured one and its dE/dP 7 meV per GPa, though a soft crystal's error per GPa can be many times that, and those tests say nothing of a magnet's slopes."}, "notes": ["The remaining notes are on the crystal's structure and ground state.", "r²SCAN+U+rVV10 can choose the wrong magnetic order, or give one to a crystal that really has none."], "caution": "Some of these results are doubtful; see the notes after them.", "structure": {"cell": {"a": 6.967, "c": 17.639}, "sites": [["K", "2a", 0, 0, 0.25], ["K", "4f", "1/3", "2/3", 0.0611], ["Mo", "4f", "1/3", "2/3", 0.6616], ["Cl", "6h", -0.0046, 0.4574, 0.25], ["Cl", "12i", 0.1245, 0.3378, 0.5868]], "relaxed_in": "r²SCAN+U+rVV10 (U = 2.7 eV on Mo)", "starting_structure": "a measured one from the Crystallography Open Database"}, "values": {"gap_slope_with_pressure_meV_per_GPa": -70.1, "gap_slope_with_log_volume_eV": 1.13, "least_direct_gap_slope_with_log_volume_eV": 1.13, "log_moment_slope_with_log_volume": 0.12, "hydrostatic_bulk_modulus_GPa": 16.2}, "ground_state": {"method": "r²SCAN+U+rVV10", "program": "dft", "energy_above_hull_meV_per_atom": 16, "band_gap_eV": 3.67, "magnetic_order": "antiferromagnetic"}, "notes_on_the_results": {"notes": ["With 2% less and more volume (steps of 0.02 in ln V), and the shape and atoms relaxed, in the same magnetic order, the pressure changes by +0.35 and −0.30 GPa, which is a bulk modulus of 16.2 GPa. Each 1% of volume changes a by 0.28% and c by 0.43%.", "The r²SCAN+U+rVV10 gap changes by −22 meV when squeezed and by +23 meV when stretched, so dE/d ln V is 1.13 eV and dE/dP is −70.1 meV per GPa.", "The gap stays direct, so the least direct gap has nearly the same slope.", "The integral of the spin density's size, which is 0.45 μB per atom, changes by −0.25% when squeezed and by +0.23% when stretched, so d ln m/d ln V is 0.12.", "In this method a strain lowers the structure's energy, so it is mechanically unstable, and these results are for it with its symmetry kept.", "The remaining notes are on the crystal's structure and ground state.", "Its cell's c ends 6% longer than in the measured structure from which it began, which is beyond the usual error.", "A U works against bonds between atoms of Mo or W, and favours moments in their place. In this crystal, atoms of Mo or W have moments, and their polyhedra share edges or faces. Not all such neighbours really bond. But if these do, their moments, their couplings and the gap may be false, and a form with shorter bonds may be more stable.", "The gap in r²SCAN+U+rVV10 may be too narrow, but a U on Mo or W can also open a gap in a crystal that is really a metal."]}, "run_times": {"this_property": ["r²SCAN+U+rVV10 relaxation in a fixed cell, 7 runs (28 atoms, 81 k-points, spin-polarised): from 42 s (2 steps) to 95 s (4 steps) on 16 vCPUs (AMD EPYC), summing to 7.8 min.", "r²SCAN+U+rVV10 single point with band energies, 3 runs (28 atoms, 81 k-points, spin-polarised): from 48 s to 59 s (both of those: bands at 25 k-points) on 16 vCPUs (AMD EPYC), summing to 2.6 min.", "Together these used 2.8 vCPU-hours."]}}